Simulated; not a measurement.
{"formula": "Hf3Rh4Zn", "space_group": "R-3m", "property": "orbital make-up of the electronic states", "method": {"name": "r²SCAN, with Löwdin's projections of the states", "program": "our DFT code", "known_error": "In our tests on 61 crystals, our DFT code and VASP agreed within 0.05 eV on a centre and 1 point on a share nine times in ten, but another choice of orbitals often changes a share by 10 to 60% of itself, and typically moves a centre by 0.1 eV, or by 0.3 for an early metal's d and 0.7 for a metal's p."}, "notes": ["Our DFT code projects the states on free atoms' orbitals, made orthogonal by Löwdin's method, and our own script averages over energy, so counts and shares are approximate.", "A shell's centre is the mean energy of the middle 80% of its filled states, over all its element's atoms, and its marks are the means around their 10% and 90% points. Its count includes its share of the bonds, so a formally empty shell has one too.", "In our tests against measurement (in arXiv:1505.05245 and arXiv:2007.11150), r²SCAN put the d states of Zn and Cd 1.6 to 3.2 eV too high.", "Energies are from the Fermi level, and states are counted down to −12 eV, or −17 for Hf 5d and Zn 3d. A shell may have gaps between its marks, so its centre is a mean and needn't be a level. Weight in a distant band can pull a mark far out, and the centre too.", "Densities of states are of both spins, and are converged to about 5%, except beside narrow peaks and in dips. Those at the Fermi level are averaged over about 0.1 eV, so beside a steep edge they take in its tail.", "The rest of the states lies in shells that aren't named, such as most elements' outer s, or in no orbital, as between the atoms. Most metals' empty p shells aren't projected on, so their neighbours' counts and shares take in part of that weight.", "These states are calculated without spin–orbit coupling, which would split Hf 5d."], "structure": {"cell": {"a": 4.514, "c": 22.181}, "sites": [["Hf", "3a", 0, 0, 0], ["Hf", "6c", 0, 0, 0.2435], ["Rh", "6c", 0, 0, 0.1217], ["Rh", "6c", 0, 0, 0.3729], ["Zn", "3b", 0, 0, 0.5]], "relaxed_in": "r²SCAN", "starting_structure": "a guess, made by putting other elements into a known structure and scaling its cell"}, "values": {"filled_shells": {"Hf 5d": {"electrons_per_atom": 2.9, "centre_eV": -3.5, "lower_mark_eV": -5.4, "upper_mark_eV": -1.0}, "Rh 4d": {"electrons_per_atom": 8.4, "centre_eV": -3.38, "lower_mark_eV": -5.0, "upper_mark_eV": -1.9}, "Zn 3d": {"electrons_per_atom": 10.0, "centre_eV": -7.52, "lower_mark_eV": -7.6, "upper_mark_eV": -7.2}}, "states_at_the_fermi_level_per_eV_per_atom": 0.79, "mean_states_per_eV_per_atom_in_ranges_from_the_fermi_level": {"−1.5 to 0 eV": 0.35, "−0.3 to 0 eV": 0.62, "0 to 0.3 eV": 0.73, "0 to 1.5 eV": 0.8}, "shares_at_the_fermi_level_percent": {"Rh 4d": 49, "Hf 5d": 27, "the rest": 24}, "states_at_the_fermi_level_per_eV_per_atom_of_its_element": {"Hf 5d": 0.58, "Rh 4d": 0.77, "Zn 3d": 0.008}}, "ground_state": {"method": "r²SCAN", "program": "our DFT code", "energy_above_hull_meV_per_atom": 43, "magnetic_order": "none"}, "notes_on_the_results": {"notes": ["Within 1.5 eV of the Fermi level the density of states, per eV and atom and averaged over about 0.1 eV, is highest (0.92) at +1.25 eV. It stays above half of that from −0.23 to +1.48 eV. Within 1.5 eV of the Fermi level it is lowest (0.16) at −0.70 eV."]}, "run_times": {"this_property": ["Our DFT code, r²SCAN single point with density of states (8 atoms, 9×9×9 k-mesh, 17×17×17 k-mesh for the density of states): 27 s on 16 vCPUs (AMD EPYC)."]}}